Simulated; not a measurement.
{"formula": "Li4PbO4", "space_group": "Cmcm", "property": "band gap under pressure", "method": {"name": "r²SCAN, from cells of slightly less and more volume with the shape and atoms relaxed, at 0 K", "program": "dft", "known_error": "In our tests of r²SCAN on nine mostly stiff crystals without moments, the gap's dE/d ln V was on average 1.0 eV from the measured one and its dE/dP 7 meV per GPa, though a soft crystal's error per GPa can be many times that."}, "notes": ["The slopes leave out spin–orbit coupling, which can change them.", "The remaining notes are on the crystal's structure and ground state.", "The gap in r²SCAN is typically 20 to 30% too narrow, by our tests."], "caution": "Some of these results are doubtful; see the notes after them.", "values": {"gap_slope_with_pressure_meV_per_GPa": 10.6, "gap_slope_with_log_volume_eV": -0.75, "least_direct_gap_slope_with_log_volume_eV": -0.75, "hydrostatic_bulk_modulus_GPa": 70.7}, "structure": {"cell": {"a": 8.325, "b": 7.177, "c": 6.54}, "sites": [["Li", "8e", 0.1537, 0, 0], ["Li", "8g", 0.146, 0.2569, 0.25], ["Pb", "4c", 0, 0.6434, 0.25], ["O", "8f", 0, 0.2071, 0.0219], ["O", "8g", 0.2245, 0.5155, 0.25]], "relaxed_in": "r²SCAN", "starting_structure": "a measured one from the Crystallography Open Database"}, "ground_state": {"method": "r²SCAN", "program": "dft", "energy_above_hull_meV_per_atom": 0, "band_gap_eV": 1.95, "band_gap_with_spin_orbit_eV": 1.96, "magnetic_order": "none"}, "notes_on_the_results": {"notes": ["With 2% less and more volume (steps of 0.02 in ln V), and the shape and atoms relaxed, the pressure changes by +1.47 and −1.36 GPa, which is a bulk modulus of 70.7 GPa. Each 1% of volume changes a by 0.26%, b by 0.56% and c by 0.18%.", "The r²SCAN gap changes by +15 meV when squeezed and by −15 meV when stretched, so dE/d ln V is −0.75 eV and dE/dP is 10.6 meV per GPa.", "The gap stays direct, so the least direct gap has nearly the same slope.", "A slope of under 1 eV in the volume is within the method's error, so even its sign is unsure."]}, "run_times": {"this_property": ["r²SCAN relaxation in a fixed cell, 6 runs (18 atoms, 192 k-points): from 7 s (2 steps) to 16 s (5 steps) on 16 vCPUs (AMD EPYC), summing to 69 s.", "r²SCAN single point with band energies, 3 runs (18 atoms, bands at 34 k-points): from 10 s to 11 s (both of those: 60 k-points) on 4 vCPUs (AMD EPYC), summing to 31 s.", "Together these used 20 vCPU-minutes."]}}